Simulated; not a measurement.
{"what": "the N 1s, In 3d and O 1s XPS lines at a defect", "defect": "a vacancy of O", "passivant": "NH", "place": "1.2 Å into the amorphous InGaZnO₄ from interface 2, amorphous InGaZnO₄ over amorphous SiO₂", "stack": "amorphous SiO₂ on amorphous InGaZnO₄", "series": ["XPS lines: the passivants of one O vacancy (at O92, a vacancy of O) in a stack of amorphous SiO₂ on amorphous InGaZnO₄, by the passivant"], "model": "The clean cell has 245 atoms and is 11.0 × 11.0 Å in the plane. It repeats 14 Å of amorphous InGaZnO₄ and 12 Å of amorphous SiO₂, with no vacuum. The periodic stack has 14 Å of amorphous InGaZnO₄ and 12 Å of amorphous SiO₂, with two abrupt interfaces and no hydrogen. Both glasses were melted and quenched together, with walls to keep their cations from mixing, on the learned potential NEP89, and then annealed on the learned potential PET-MAD, while a restraint kept the layers from polarising along the normal. This one was chosen from 8 that r²SCAN relaxed, by their energies, gaps, built-in fields and odd coordinations. r²SCAN aged it by keeping whichever of 644 local disturbances lowered it, and relaxed its atoms and its period at a fixed area. The disorder of so small a cell leaves a built-in field of about 0.6 V/nm in the amorphous SiO₂, in r²SCAN. It is one model of many possible local structures.", "method": "XPS binding energies by ΔSCF in VASP 6.6.1, with plane waves to 420 eV and PAW potentials, in the screened hybrid HSE06, the meta-GGA r²SCAN and the GGA PBEsol, each self-consistent. A binding energy is the total energy with one core electron taken from one atom, less the ground state's, with the atoms held. The valence electrons relax about the hole. The hole is spherical and has no spin, and the other core electrons are frozen, so there are no multiplets, spin–orbit splittings, satellites or widths. The structures were relaxed beforehand in our DFT code's HSE06. The runs have the one k-point (¼, ¼, ¼). The electron leaves the cell, and the hole's periodic images are removed by this study's own solution of Komsa and Pasquarello's model, with the layers' calculated optical permittivities. That leaves a lone hole at its nearest interface, with the thick layer on each side going on for ever, and with any layer of under 8.5 Å between them as it is. No layer has free carriers. The defect has the lowest form that a search found near its site, from starts that were built by rule or proposed by learned potentials. It's named as it was built, and its bonds show what it became. Only a few of the added and near atoms have a hole. Most near ones were picked for a bond to an added atom or for the largest change of their potential in our DFT code, so they aren't typical. Each charge has the spin that a search for lower electronic states found in our DFT code, and keeps it with the hole. Of the charges that stayed at the defect, those given are up to three that HSE06 has lowest as the Fermi level crosses the upper half of the gap of amorphous InGaZnO₄, with the one at its top, and the neutral one of a bare O vacancy. None under −4 was tried, and those over +4 only for some impurities and added protons. The defect's own images are removed by that model too, with static permittivities, and its cell is lined up with the clean stack at the far atoms. The PAW files are Ga_d, H, In_d, N, O, Si_GW and Zn. VASP's warning from BRMIX comes once, as a charged cell's run starts from neutral atoms' densities, and is harmless there. Where mixing didn't settle, a run went on by direct minimisation, and any error from FEXCP is that first try's.", "known_errors": "Against measurements, this study's HSE06 values (r²SCAN's at metals) were off on average by 0.32 eV (28.4%) in 55 shifts of atoms at interfaces or defects (with the right sign in 50 of the 51 of 0.3 eV or more), 0.33 eV (12.1%) in 16 shifts between layers (with the right sign in 16 of the 16 of 0.3 eV or more) and 0.42 eV (42% of a typical shift of 1 eV) in 38 lines counted from another element's or from a metal's Fermi level. Our marks are 25% with nine right signs in ten for each of the first two groups, and 0.5 eV for the third. By those, the first misses. Without GeO₂'s values, whose miss led us to change Ge's PAW file, the first group was 0.29 eV (26.6%) off, and the first misses. 49 more measured values have no calculated one. A measured peak's assignment to a bonding is itself often inferred, and some were measured on another shell, as Ga's and Ge's 3d. Of the shifts in the first two groups, In's 2 were 0.20 eV (41%) off, too small; O's 12 were 0.50 eV (32.1%) off. As a test of the frozen core, HSE06's shifts between gas molecules were set against all-electron ΔSCF in PySCF: N 1s was, on average over 5 shifts, 0.07 eV (2%) off; In 3d was, in one shift, within 0.01 eV (1%); O 1s was, on average over 15 shifts, 0.02 eV (1%) off. In r²SCAN, a cell of twice the area moved six shifts in three clean stacks by up to 0.04 eV (4% of a shift of 1 eV), and a 4 × 4 mesh of k-points by up to 0.01. A shift between two layers includes this model's interface dipole. Its error can only be judged from the band offsets, which have the functional's own error too. In our DFT code's HSE06 its barrier for holes from amorphous InGaZnO₄ into amorphous SiO₂, as a mean over its interfaces, is 0.81 eV (51%) under one laboratory's measurement. Over this study's defects the size checks average 0.02, 0.03 and 0.07 eV at charges 0, ±1 and ±2 (about 9, 3 and 6% of the initial-state changes), though far-reaching forms have none. At ±3 and ±4, where few have one, the correction for the defect's images averages 0.4 eV (25%). No higher charge has one, so those are the least sure. ", "conventions": "A shift is positive where the binding energy is higher, and counts from a layer's mean line in the clean stack: In 3d and O 1s from that of the amorphous InGaZnO₄. A mean line is that of the layer's regular inner atoms, with their mean initial state and the mean screening of up to three of them. A shift's initial-state part is that of the core's Kohn–Sham level in the ground state, and its final-state part is the rest, which comes from how the hole is screened. Each binding energy is calculated as a difference from the same line in a gas, and put on an absolute scale by the measured N 1s at 405.56 eV in NH₃ (as given in Huang, J. Chem. Theory Comput., 20, 7990, 2024) and O 1s at 539.9 eV in H₂O (as given in Huang, J. Chem. Theory Comput., 20, 7990, 2024). A shift uses no measured value. The valence edge of amorphous InGaZnO₄ is its bulk's, at the layer's middle in the clean stack, in each functional's own bands, and a crystal's includes spin–orbit coupling. Its distance from this cell's last filled level is our DFT code's, with r²SCAN's for PBEsol. A measurement from the Fermi level is higher by that level's height over the edge. An IAO charge is an atom's charge in our DFT code's intrinsic atomic orbitals, in HSE06, without the hole. Atoms keep their numbers in the clean stack. A depth counts from the plane that divides two layers, which an interface's own atoms can lie on either side of. Interface 1 is amorphous InGaZnO₄ under amorphous SiO₂. Interface 2 is amorphous InGaZnO₄ over amorphous SiO₂. Added atoms follow the last. A change is an atom's binding energy with the defect, less its own in the clean stack. Places in Å count from the defect's centre, with z across the layers.", "mean_lines_of_the_clean_stack": [{"line": "In 3d", "layer": "amorphous InGaZnO₄", "inner_atoms": 8, "of_which_a_hole_counts_in_the_mean": 3, "shift_eV": "the zero", "In 3d binding energy from the valence edge of amorphous InGaZnO₄, less that of gaseous InCl₃ from the vacuum, eV": {"HSE06": -11.27, "r²SCAN": -10.46, "PBEsol": -10.17}, "standard_deviation_of_their_initial_state_shifts_in_PBEsol_eV": 0.14, "slope_of_the_layer's_initial_state_shifts_along_z_in_PBEsol_eV_per_nm": -0.1, "part of the line that is screening by the other layers, in the continuum model, eV": 0.06}, {"line": "O 1s", "layer": "amorphous InGaZnO₄", "inner_atoms": 48, "of_which_a_hole_counts_in_the_mean": 3, "shift_eV": "the zero", "O 1s binding energy from the valence edge of amorphous InGaZnO₄, eV": {"HSE06": 527.8, "r²SCAN": 528.65, "PBEsol": 529.04}, "standard_deviation_of_their_initial_state_shifts_in_PBEsol_eV": 0.29, "slope_of_the_layer's_initial_state_shifts_along_z_in_PBEsol_eV_per_nm": -0.1, "part of the line that is screening by the other layers, in the continuum model, eV": 0.04}, {"line": "O 1s", "layer": "amorphous SiO₂", "inner_atoms": 37, "of_which_a_hole_counts_in_the_mean": 3, "shift_eV": {"HSE06": 1.6, "r²SCAN": 1.64, "PBEsol": 1.53}, "O 1s binding energy from the valence edge of amorphous InGaZnO₄, eV": {"HSE06": 529.41, "r²SCAN": 530.29, "PBEsol": 530.57}, "standard_deviation_of_their_initial_state_shifts_in_PBEsol_eV": 0.22, "slope_of_the_layer's_initial_state_shifts_along_z_in_PBEsol_eV_per_nm": 0.53, "part of the line that is screening by the other layers, in the continuum model, eV": -0.09}], "the_same_atoms_in_the_clean_stack": [{"atom": "In39", "place": "0.9 Å into the amorphous InGaZnO₄ from interface 2", "bonds_angstrom": {"O92": 2.087, "O117": 2.098, "O180": 2.123, "O228": 2.145, "O90": 2.199}, "iao_charge": 1.26, "In 3d shift, eV": {"HSE06": 0.98, "r²SCAN": 0.91, "PBEsol": 0.85}, "parts_of_PBEsol's_shift_eV": {"initial_state": 0.72, "final_state": 0.13}}, {"atom": "O180", "place": "0.1 Å into the amorphous SiO₂ from interface 2", "bonds_angstrom": {"Si170": 1.651, "In39": 2.123, "In34": 2.285}, "bond_angles_degrees": [93, 128, 139], "iao_charge": -0.89, "O 1s shift, eV": {"HSE06": 1.23, "r²SCAN": 1.19, "PBEsol": 1.06}, "parts_of_PBEsol's_shift_eV": {"initial_state": 0.4, "final_state": 0.66}}], "with_the_defect": [{"charge": "0", "net_spin_moment_mu_B": 0, "place": "1.6 Å into the amorphous InGaZnO₄ from interface 2", "new_bonds_angstrom": {"In23–N246": 2.18, "In34–N246": 2.16, "In39–N246": 2.14, "N246–H247": 1.02}, "atoms_with_a_hole": [{"atom": "N246", "which": "added", "place": "1.2 Å into the amorphous InGaZnO₄ from interface 2", "bonds_angstrom": {"H247": 1.02, "In39": 2.14, "In34": 2.16, "In23": 2.176}, "iao_charge": -0.9, "N 1s binding energy from the valence edge of amorphous InGaZnO₄, eV": {"HSE06": 395.19, "r²SCAN": 395.89, "PBEsol": 396.3}}, {"atom": "In39", "which": "bonded to the added N", "place": "0.9 Å into the amorphous InGaZnO₄ from interface 2", "bonds_angstrom": {"O117": 2.12, "O180": 2.135, "N246": 2.14, "O228": 2.155, "O90": 2.177}, "iao_charge": 1.21, "In 3d shift, eV": {"HSE06": 0.81, "r²SCAN": 0.76, "PBEsol": 0.72}, "parts_of_PBEsol's_shift_eV": {"initial_state": 0.64, "final_state": 0.08}, "change_eV": {"HSE06": -0.17, "r²SCAN": -0.15, "PBEsol": -0.13}, "parts_of_PBEsol's_change_eV": {"initial_state": -0.08, "final_state": -0.05}}, {"atom": "O180", "which": "2.8 Å from the defect's centre", "place": "0.1 Å into the amorphous SiO₂ from interface 2", "bonds_angstrom": {"Si170": 1.643, "In39": 2.135, "In34": 2.337}, "bond_angles_degrees": [92, 128, 140], "iao_charge": -0.9, "O 1s shift, eV": {"HSE06": 0.97, "r²SCAN": 0.95, "PBEsol": 0.82}, "parts_of_PBEsol's_shift_eV": {"initial_state": 0.18, "final_state": 0.64}, "change_eV": {"HSE06": -0.26, "r²SCAN": -0.24, "PBEsol": -0.24}, "parts_of_PBEsol's_change_eV": {"initial_state": -0.22, "final_state": -0.02}}], "near_atoms_angstrom": {"H247": [-0.22, 0.25, 0.39], "N246": [0.22, -0.25, -0.39], "In23": [2.27, -0.13, 0.34], "In39": [-1.08, -1.93, -0.67], "In34": [-0.24, 0.75, -2.24], "O180": [-2.18, -0.42, -1.7], "O98": [1.68, 0.87, 2.1], "Zn51": [-1.97, 1.76, 1.17], "O185": [1.17, 2.34, -1.39], "O106": [-1.35, 0.53, 2.65], "O88": [0.5, -2.07, 2.4], "O187": [-0.47, 3.09, 0.91], "Zn60": [0.35, -0.28, 3.3], "O117": [-2.19, -2.29, 1.1], "O199": [1.15, -0.79, -3.05], "O228": [0.41, -3.16, -1.63], "Zn47": [0.89, 2.61, 2.29], "O75": [3.11, -1.7, -0.58], "Zn57": [-2.84, -0.69, 2.16]}, "PBEsol's initial-state changes of the near atoms' lines, with no hole, eV": {"In23 3d": -0.11, "In39 3d": -0.08, "In34 3d": -0.02, "O180 1s": -0.22, "O98 1s": -0.09, "Zn51 2p": 0.13, "O185 1s": -0.12, "O106 1s": 0.04, "O88 1s": -0.03, "O187 1s": 0.02, "Zn60 2p": 0.04, "O117 1s": -0.06, "O199 1s": -0.05, "O228 1s": -0.11, "Zn47 2p": 0.01, "O75 1s": -0.11, "Zn57 2p": 0.05}}], "agreement_of_the_functionals_on_the_changes": {"margin": 0.1, "all methods": {"on_each_atom's_sign": {"agree": 2, "disagree": 0}, "on_each_pair's_order": {"agree": 0, "disagree": 0, "too_close_to_tell": 1}}, "r²SCAN against HSE06": {"on_each_atom's_sign": {"agree": 2, "disagree": 0}, "on_each_pair's_order": {"agree": 0, "disagree": 0, "too_close_to_tell": 1}, "mean_difference": 0.02, "mean_absolute_difference_as_percent_of_the_mean_size": 9.3, "mean_absolute_difference_in_changes_between_atoms_as_percent_of_their_mean_size": null}, "PBEsol against HSE06": {"on_each_atom's_sign": {"agree": 2, "disagree": 0}, "on_each_pair's_order": {"agree": 0, "disagree": 0, "too_close_to_tell": 1}, "mean_difference": 0.03, "mean_absolute_difference_as_percent_of_the_mean_size": 14.0, "mean_absolute_difference_in_changes_between_atoms_as_percent_of_their_mean_size": null}}, "median minutes for one hole on 32 CPUs, with each functional starting from the last one's orbitals": {"PBEsol": 9.3, "r²SCAN": 7.2, "HSE06": 65.5}, "run_times": ["single points of the ground state in VASP, in PBEsol, then r²SCAN, then HSE06, 2 runs (245 to 246 atoms): 4,713 to 8,307 s each on 32 vCPUs (AMD EPYC, Intel Xeon).", "single points with a core hole in VASP, in PBEsol, then r²SCAN, then HSE06, 14 runs (245 to 246 atoms): 2,945 to 8,041 s each on 32 vCPUs (AMD EPYC, Intel Xeon)."]}